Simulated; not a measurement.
{"formula": "InPS4", "space_group": "C222_1", "property": "refractive index and optical absorption", "method": {"name": "r²SCAN+rVV10 by independent particles, moved to HSE06's gap, without excitons, local fields, phonons or spin–orbit coupling", "program": "dft", "known_error": "In our tests on 54 crystals with direct gaps over 1.2 eV, it missed the refractive index measured below the gap by 3% on average, while Abbe numbers were about a quarter too high, and absorption near the edge was often only half the measured."}, "notes": ["The onsets share the error of HSE06's gap. In our tests on 150 semiconductors to which it gave 1 to 4 eV, HSE06 missed the measured gap by 0.3 eV on average, and was up to about 1 eV too narrow in ionic ones.", "The remaining notes are on the crystal's structure and ground state.", "The gap in r²SCAN+rVV10 is typically 20 to 30% too narrow, by our tests."], "caution": "The crystal's structure or ground state is in some doubt; see the notes after the results.", "values": {"refractive_index_at_long_wavelengths": 2.41, "electronic_permittivity": 5.82, "refractive_index_at_589_nm": 2.56, "refractive_index_at_589_nm_by_polarisation": {"along a": 2.5, "along b": 2.59, "along c": 2.58}, "birefringence_at_long_wavelengths": 0.089, "birefringence_at_589_nm": 0.09, "abbe_number": 12, "onset_of_direct_absorption_at_1_per_μm_eV": 3.14, "onset_above_band_gap_eV": 0.15, "onset_of_direct_absorption_at_10_per_μm_eV": 3.53, "direct_absorption_at_589_nm_per_μm": 0, "efficiency_of_an_ideal_solar_cell_0.5_μm_thick_by_direct_absorption_percent": 3.3}, "measured": ["Measured on InPS4 (I-4): refractive index 2.5125 (at 508.6 nm, along c).", "Measured on InPS4 (I-4): refractive index 2.3963 (at 546 nm, in the basal plane).", "Measured on InPS4 (I-4): refractive index 2.4159 (at 643.8 nm, along c).", "Measured on InPS4 (I-4): refractive index 2.4253 (at 508.6 nm, in the basal plane).", "Measured on InPS4 (I-4): refractive index 2.4518 (at 577 nm, along c).", "Measured on InPS4 (I-4): refractive index 2.3784 (at 577 nm, in the basal plane).", "Measured on InPS4 (I-4): refractive index 2.475 (at 546 nm, along c)."], "structure": {"cell": {"a": 8.248, "b": 8.403, "c": 8.214}, "sites": [["In", "4b", 0, 0.1883, 0.25], ["P", "4a", 0.339, 0, 0], ["S", "8c", 0.0215, 0.2983, 0.5264], ["S", "8c", 0.2138, 0.0294, 0.788]], "relaxed_in": "r²SCAN+rVV10", "starting_structure": "a calculated one from the Alexandria database"}, "ground_state": {"method": "r²SCAN+rVV10", "program": "dft", "energy_above_hull_meV_per_atom": 37, "magnetic_order": "none"}, "notes_on_the_results": {"notes": ["Every transition is moved up by 0.66 eV, which makes the least direct gap 2.99 eV, as in HSE06. That is also its band gap.", "The transition across r²SCAN+rVV10's least direct gap, at Γ, is weak: its Kane energy 2|p|²/m is 0.90 eV, as a mean over polarisations (2.7 along a, 0.00 along b and 0.03 along c). That is summed over the 2 transitions within about 0.03 eV of the lowest. The first transition at that point whose mean Kane energy is 1 eV or more lies 0.36 eV higher.", "Some polarisation reaches 1 per μm at 3.04 eV, and at 3.39 eV all of them do, a spread of 0.35 eV. By axis, it is first reached at 3.04 eV along a, 3.36 eV along b and 3.39 eV along c.", "Up to 10 eV, the mean ε₂, smoothed by 0.1 eV, has peaks of 6.4 at 4.6 eV, 8.1 at 5.9 eV and 6.6 at 8.9 eV.", "Sunlight (AM1.5G) offers 1.9 mA/cm² above the band gap of 2.99 eV, of which a film 500 nm thick on a mirror, with no reflection at its front, absorbs 1.3. With only the radiative loss of a perfect absorber with that gap, a film's efficiency would be 3.3%.", "The remaining notes are on the crystal's structure and ground state.", "Another structure of this formula, a measured one (COD 2106498) in space group I-4, lies 36 meV per atom below the crystal."]}, "run_times": {"this_property": ["HSE06 single point (12 atoms, 32 k-points): 9 s on 16 vCPUs (AMD EPYC).", "r²SCAN+rVV10 single point with independent-particle optics (12 atoms, 72 k-points, 36-point k-mesh for the optics, 95 bands, k·p interpolation between the k-points): 52 s on 4 vCPUs (Intel Xeon).", "r²SCAN+rVV10 single point with independent-particle optics (12 atoms, 72 k-points, 1 k-point for the optics, 21 empty bands): 35 s on 4 vCPUs (Intel Xeon).", "Together these used 8.2 vCPU-minutes."]}}